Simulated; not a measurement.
{"formula": "Cs3Mo2I9", "space_group": "P6_3/mmc", "property": "relaxed structure and formation energy", "method": {"name": "r²SCAN+U+rVV10 (U = 2.7 eV on Mo)", "program": "our DFT code", "known_error": "On oxides and halides with a U in our tests, it missed measured formation enthalpies by 0.03 eV per atom and volumes by 2% on average. Its competing phases and elements may have used any of our builds. Put on one zero, their energies agreed within 0.13 meV per atom in nine of ten, but about one magnetic run in fifty ended in another state."}, "notes": ["The values with spin–orbit coupling rest on a further run, with no atom moved and the spins started along c. All the others leave it out. In our tests on six compounds, our DFT code and VASP differed by 0.01 eV per atom on average in the coupling's effect on the formation energy.", "The hull is built from a list of measured and predicted phases of these elements, in the same method. Most of those were relaxed by a learned potential and then loosely by DFT, which in a few left the potential's cell as it was.", "The energies of the metals with a U, and of O₂, F₂ and Cl₂, each have a shift that is fitted to measured formation enthalpies.", "A label such as Cs1 counts that element's sites, in the structure's order.", "The formation energy is relative to bcc Cs, Mo's fitted energy and solid I₂.", "Our list of phases has no other structure of this formula, so none was compared.", "Its gap is called direct or indirect in the zone of the magnetic cell, which is twice as large as the crystal's primitive cell and folds its bands.", "r²SCAN+U+rVV10 can choose the wrong magnetic order, or give one to a crystal that really has none."], "caution": "Some of these results are doubtful; see the notes after them.", "structure": {"cell": {"a": 8.124, "c": 20.361}, "sites": [["Cs", "2b", 0, 0, 0.25], ["Cs", "4f", "1/3", "2/3", 0.0709], ["Mo", "4f", "1/3", "2/3", 0.663], ["I", "6h", 0.5035, 0.007, 0.25], ["I", "12k", 0.169, 0.338, 0.5872]], "relaxed_in": "r²SCAN+U+rVV10 (U = 2.7 eV on Mo)", "before_relaxation": {"source": "a measured one from the Crystallography Open Database", "space_group": "P6_3/mmc", "cell": {"a": 8.137, "c": 19.619}, "sites": [["Cs", "2b", 0, 0, 0.25], ["Cs", "4f", "1/3", "2/3", 0.0767], ["Mo", "4f", "1/3", "2/3", 0.6717], ["I", "6h", 0.5053, 0.0106, 0.25], ["I", "12k", 0.1704, 0.3408, 0.5924]]}}, "values": {"formation_energy_eV_per_atom": -1.086, "energy_above_hull_meV_per_atom": 0, "band_gap_eV": 2.16, "gap_is_direct": false, "least_direct_gap_eV": 2.25, "density_g_per_cm3": 4.94, "volume_Å3_per_atom": 41.56, "magnetic_order": "antiferromagnetic", "kind_of_order_is_decided_in_this_method": true, "net_moment_μB_per_formula_unit": 0.0, "formation_energy_with_spin_orbit_eV_per_atom": -1.07, "band_gap_with_spin_orbit_eV": 1.97, "dimensions_of_bonding": 3, "is_polar": false, "nearest_neighbours_Å": {"Mo–I": 2.78, "Cs–I": 3.96}, "neighbours": {"Cs1": "12 I (6 at 4.06 and 6 at 4.08 Å) [CsI₁₂ anticuboctahedron]", "Cs2": "12 I (3 at 3.96, 6 at 4.08 and 3 at 4.36 Å) [CsI₁₂ cuboctahedron]", "Mo": "6 I (3 at 2.78 and 3 at 2.90 Å) [MoI₆ octahedron]", "I1": "2 Mo at 2.90 Å (75° apart) and 4 Cs (2 at 4.06 and 2 at 4.36 Å)", "I2": "1 Mo at 2.78 Å and 4 Cs (1 at 3.96 and 3 at 4.08 Å)"}, "shortest_distances_of_other_pairs_Å": {"Mo–Mo": 3.54}, "lowest_mixture_of_other_formulas": [{"formula": "MoI3", "space_group": "C2/m", "share_of_atoms": 0.571, "formation_energy_eV_per_atom": -0.493, "structure_is_by_analogy": true}, {"formula": "CsI", "space_group": "Pm-3m", "share_of_atoms": 0.429, "formation_energy_eV_per_atom": -1.802, "structure_is_from": "the Materials Project"}], "energy_above_that_mixture_meV_per_atom": -32}, "measured": ["Measured at an unlisted temperature: a = 8.137 Å and c = 19.619 Å (Stranger et al., Journal of Solid State Chemistry 69, 162, 1987; COD 1530832). The relaxed volume is 3.5% larger. In the measured cell, the relaxed fractional coordinates put every atom within 0.18 Å of its measured place. One Mo atom's nearest Mo in the measured crystal lies at 3.07 Å, and in the relaxed one those two lie 3.54 Å apart. One Cs atom's nearest Mo in the measured crystal lies at 4.87 Å, and in the relaxed one those two lie 4.76 Å apart. Either the calculation or the measurement may be at fault, since published coordinates are often much less sure than the cell.", "Measured: volume 40.18 Å³/atom (diffraction)."], "notes_on_the_results": {"notes": ["DFT reaches this structure both by itself and after a learned potential has taken the relaxation's first steps. No distortion of lower symmetry was looked for, except any that an order of spins or orbitals brings, so the crystal may be unstable against one.", "Through its 6 I, Mo shares a face with 1 Mo. That count leaves out Cs.", "Occupations of the d shells' natural orbitals, out of 1 for each spin, with U = 2.7 eV on Mo: Mo, majority 0.99 × 3, 0.47 × 2 and minority 0.32 × 2, 0.09 × 3.", "A U works against bonds between atoms of Mo or W, and favours moments in their place. In our tests the U stretched the Mo–Mo pairs of four halides 0.6 to 0.7 Å beyond their measured lengths, which r²SCAN alone missed by 0.2 to 0.3. It stretched two other crystals' by 0.2, and left several as they were. In this crystal, atoms of Mo or W have moments, and their polyhedra share edges or faces. Not all such neighbours really bond. But if these do, their moments, their couplings and the gap may be false, and a form with shorter bonds may be more stable.", "Its band edges weren't searched for again with spin–orbit coupling, so its gap with that may be too wide.", "The gap in r²SCAN+U+rVV10 may be too narrow, but a U on Mo or W can also open a gap in a crystal that is really a metal."]}, "run_times": {"relaxation_and_ground_state": ["Our DFT code, r²SCAN+U+rVV10 single point, 29 runs (spin-polarised): from 12 s (28 atoms, 9 k-points, light settings) to 87 s (56 atoms, 16 k-points, light settings) on 16 vCPUs (AMD EPYC), summing to 20 min.", "Our DFT code, r²SCAN+U+rVV10 single point, 3 runs (28 atoms, 9 k-points, spin-polarised, light settings): 41 to 50 s each on 4 vCPUs (AMD EPYC), summing to 2.3 min.", "Our DFT code, r²SCAN+U+rVV10 search for the lowest filling of the orbitals (28 atoms, 4 k-points, spin-polarised, light settings): 4.9 min on 16 vCPUs (AMD EPYC).", "Our DFT code, r²SCAN+U+rVV10 relaxation, 13 runs (spin-polarised): from 29 s (28 atoms, 9 k-points, 5 steps) to 2.3 min (56 atoms, 24 k-points, 2 steps) on 16 vCPUs (AMD EPYC), summing to 14 min.", "Our DFT code, r²SCAN+U+rVV10 single point (28 atoms, 18 k-points, spin-polarised): 65 s on 16 vCPUs (AMD EPYC).", "Our DFT code, r²SCAN+U+rVV10 single point, 2 runs (28 atoms, light settings): 62 s (9 k-points) and 73 s (18 k-points) on 4 vCPUs (AMD EPYC).", "Our DFT code, r²SCAN+U+rVV10 single point with band energies, 3 runs (56 atoms, spin-polarised): from 90 s (4 k-points, bands at 12 k-points) to 4.8 min (24 k-points, bands at 37 k-points) on 16 vCPUs (AMD EPYC), summing to 11 min.", "Our DFT code, r²SCAN+U+rVV10+SOC single point with band energies (56 atoms, 4 k-points, bands at 12 k-points): 6.6 min on 16 vCPUs (AMD EPYC).", "Together these used 16 vCPU-hours."]}}